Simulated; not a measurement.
{"formula": "Sc3RhZn2", "space_group": "Cmmm", "property": "relaxed structure and formation energy", "method": {"name": "r²SCAN", "program": "dft", "known_error": "On alloys and other crystals with few anions or none in our tests, it missed measured formation enthalpies by 0.05 eV per atom and volumes by 1.5% on average. Its competing phases and elements may have used any of our builds. Put on one zero, their energies agreed within 0.13 meV per atom in nine of ten, but about one magnetic run in fifty ended in another state."}, "notes": ["A learned potential took the relaxation's first steps, and DFT finished it. No distortion of lower symmetry was looked for, except any that an order of spins or orbitals brings, so the crystal may be unstable against one.", "The hull is built from a list of measured and predicted phases of these elements, in the same method. Most of those were relaxed by a learned potential and then loosely by DFT, which in a few left the potential's cell as it was.", "In our tests the cohesive energies of 22 transition metals missed by 0.4 eV per atom on average, and a compound carries its elements' errors in proportion.", "The states at the Fermi level are averaged over about 0.1 eV.", "A label such as Sc1 counts that element's sites, in the structure's order.", "The formation energy is relative to hcp Sc (ferromagnetic in r²SCAN, unlike the real metal; the moments lower that metal by about 40 meV per Sc atom), fcc Rh and hcp Zn.", "Our list of phases has no other structure of this formula, so none was compared."], "values": {"formation_energy_eV_per_atom": -0.619, "energy_above_hull_meV_per_atom": 11, "cohesive_energy_eV_per_atom": 4.03, "band_gap_eV": 0.0, "states_at_fermi_level_per_eV_per_atom": 0.58, "unenhanced_sommerfeld_coefficient_mJ_per_K2_per_mol_of_atoms": 1.38, "density_g_per_cm3": 5.73, "volume_Å3_per_atom": 17.79, "magnetic_order": "none", "dimensions_of_bonding": 3, "is_polar": false, "nearest_neighbours_Å": {"Sc–Rh": 2.77, "Sc–Zn": 2.86}, "neighbours": {"Sc1": "4 Rh at 2.85 Å, 4 Zn at 2.88 Å and 6 Sc (4 at 3.20 and 2 at 3.32 Å)", "Sc2": "2 Rh at 2.77 Å, 6 Zn (4 at 2.86 and 2 at 2.88 Å) and 6 Sc (2 at 3.20, 2 at 3.32 and 2 at 3.41 Å)", "Rh": "8 Sc (4 at 2.77 and 4 at 2.85 Å) and 4 Zn at 3.31 Å", "Zn": "8 Sc (4 at 2.86 and 4 at 2.88 Å), 4 Zn (2 at 3.21 and 2 at 3.32 Å) and 2 Rh at 3.31 Å"}, "shortest_distances_of_other_pairs_Å": {"Rh–Rh": 3.32}, "lowest_mixture_of_other_formulas": [{"formula": "Sc6RhZn5", "space_group": "Cmmm", "share_of_atoms": 0.8, "formation_energy_eV_per_atom": -0.519, "structure_is_from": "Alexandria"}, {"formula": "ScRh", "space_group": "Pm-3m", "share_of_atoms": 0.2, "formation_energy_eV_per_atom": -1.075, "structure_is_from": "the Materials Project"}], "energy_above_that_mixture_meV_per_atom": 11}, "structure": {"cell": {"a": 4.642, "b": 13.839, "c": 3.323}, "sites": [["Sc", "2a", 0, 0, 0], ["Sc", "4i", 0, 0.3403, 0], ["Rh", "2c", 0.5, 0, 0.5], ["Zn", "4j", 0, 0.1701, 0.5]], "relaxed_in": "r²SCAN", "before_relaxation": {"source": "a calculated one from the Alexandria database", "space_group": "Cmmm", "cell": {"a": 4.657, "b": 13.873, "c": 3.361}, "sites": [["Sc", "2a", 0, 0, 0], ["Sc", "4i", 0, 0.3409, 0], ["Rh", "2c", 0.5, 0, 0.5], ["Zn", "4j", 0, 0.1709, 0.5]]}}, "notes_on_the_results": {"notes": ["The relaxed crystal is itself among the listed phases, one from Alexandria.", "No lower state came from starting with parallel spins."]}, "run_times": {"relaxation_and_ground_state": ["The learned potential PET-MAD, first guess at the structure, which DFT may not use (6 atoms): 12 s on 4 vCPUs (AMD EPYC).", "r²SCAN single point, 5 runs (6 atoms): from 5 s (288 k-points, light settings) to 20 s (864 k-points) on 4 vCPUs (Intel Xeon), summing to 55 s.", "r²SCAN relaxation (6 atoms, 336 k-points, 5 steps): 10 s on 4 vCPUs (Intel Xeon 6975P-C).", "r²SCAN single point with band energies (6 atoms, 384 k-points, bands at 318 k-points): 24 s on 4 vCPUs (Intel Xeon 6975P-C).", "Together these used 6.7 vCPU-minutes."]}}